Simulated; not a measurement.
{"formula": "AuGaSe2", "space_group": "P4_2/m", "property": "relaxed structure and formation energy", "method": {"name": "r²SCAN+rVV10", "program": "our DFT code", "known_error": "On compounds with a large volume per atom in our tests, it missed measured formation enthalpies by 0.06 eV per atom and volumes by 1.7% on average. Its competing phases and elements may have used any of our builds. Put on one zero, their energies agreed within 0.13 meV per atom in nine of ten, but about one magnetic run in fifty ended in another state."}, "notes": ["A learned potential took the relaxation's first steps, and DFT finished it. No distortion of lower symmetry was looked for, except any that an order of spins or orbitals brings, so the crystal may be unstable against one.", "The values with spin–orbit coupling rest on a further run, with no atom moved. All the others leave it out. In our tests on six compounds, our DFT code and VASP differed by 0.01 eV per atom on average in the coupling's effect on the formation energy.", "The hull is built from a list of measured and predicted phases of these elements, in the same method. Most of those were relaxed by a learned potential and then loosely by DFT, which in a few left the potential's cell as it was.", "In our tests the cohesive energies of 22 transition metals missed by 0.4 eV per atom on average, and a compound carries its elements' errors in proportion.", "The formation energy is relative to fcc Au, α-Ga and trigonal Se.", "The gap in r²SCAN+rVV10 is typically 20 to 30% too narrow, by our tests."], "caution": "Some of these results are doubtful; see the notes after them.", "structure": {"cell": {"a": 5.976, "c": 6.378}, "sites": [["Au", "2c", 0, 0.5, 0], ["Ga", "2e", 0, 0, 0.25], ["Se", "4j", 0.252, 0.1824, 0]], "relaxed_in": "r²SCAN+rVV10", "before_relaxation": {"source": "a calculated one from the Open Quantum Materials Database", "space_group": "P4_2/m", "cell": {"a": 6.285, "c": 6.474}, "sites": [["Au", "2c", 0, 0.5, 0], ["Ga", "2e", 0, 0, 0.25], ["Se", "4j", 0.2332, 0.1872, 0]]}}, "values": {"formation_energy_eV_per_atom": -0.375, "energy_above_hull_meV_per_atom": 81, "cohesive_energy_eV_per_atom": 3.44, "band_gap_eV": 2.15, "gap_is_direct": false, "least_direct_gap_eV": 2.77, "density_g_per_cm3": 6.19, "volume_Å3_per_atom": 28.48, "magnetic_order": "none", "formation_energy_with_spin_orbit_eV_per_atom": -0.359, "band_gap_with_spin_orbit_eV": 2.06, "least_direct_gap_with_spin_orbit_eV": 2.65, "dimensions_of_bonding": 3, "is_polar": false, "nearest_neighbours_Å": {"Au–Se": 2.42, "Ga–Se": 2.45}, "neighbours": {"Au": "2 Se at 2.42 Å (180° apart)", "Ga": "4 Se at 2.45 Å [GaSe₄ tetrahedron, angles 99 to 115°]", "Se": "1 Au at 2.42 Å and 2 Ga at 2.45 Å"}, "shortest_distances_of_other_pairs_Å": {"Ga–Ga": 3.19, "Au–Ga": 3.39}, "lowest_mixture_of_other_formulas": [{"formula": "Ga2Se3", "space_group": "Cc", "share_of_atoms": 0.625, "formation_energy_eV_per_atom": -0.694, "structure_is_from": "the Materials Project"}, {"formula": "AuSe", "space_group": "C2/m", "share_of_atoms": 0.25, "formation_energy_eV_per_atom": -0.088, "structure_is_from": "the Materials Project"}, {"formula": "Au", "share_of_atoms": 0.125}], "energy_above_that_mixture_meV_per_atom": 81}, "notes_on_the_results": {"notes": ["Through its 4 Se, Ga shares edges with 2 Ga. That count leaves out Au.", "Learned potentials relaxed some other structures of this formula and put them higher, and DFT didn't calculate them, so one may still be lower.", "No moments survive from a start with parallel spins.", "The band gap is indirect, from R to Γ. The least direct gap lies at a point near k = (0.11, 0.18, 0.25). Here k is in the reciprocal axes of the conventional cell."]}, "run_times": {"relaxation_and_ground_state": ["The learned potential PET-MAD, first guess at the structure, which DFT may not use (8 atoms): 19 s on 4 vCPUs (AMD EPYC).", "Our DFT code, r²SCAN+rVV10 single point, 3 runs (8 atoms): from 8 s (36 k-points) to 13 s (200 k-points) on 4 vCPUs (AMD EPYC), summing to 32 s.", "Our DFT code, r²SCAN+rVV10 relaxation (8 atoms, 36 k-points, 6 steps): 16 s on 4 vCPUs (AMD EPYC).", "Our DFT code, r²SCAN+rVV10 single point with band energies, 4 runs (8 atoms, 36 k-points): from 7 s (bands at 33 k-points) to 14 s (bands at 63 k-points) on 4 vCPUs (AMD EPYC), summing to 39 s.", "Our DFT code, r²SCAN+rVV10+SOC single point with band energies (8 atoms, 36 k-points, bands at 13 k-points): 9 s on 16 vCPUs (AMD EPYC).", "Together these used 9.5 vCPU-minutes."]}}